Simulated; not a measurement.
{"formula": "CsNdS4", "space_group": "P4/nbm", "property": "effective masses", "method": {"name": "r²SCAN+rVV10 without spin–orbit coupling or phonons, as the bare bands' conductivity masses, averaged over each edge's carriers at 300 K", "program": "Our DFT code and BoltzTraP2 26.3.1", "known_error": "We have no test with 4f electrons in the core, and in our tests against HSE06 with spin–orbit coupling, r²SCAN's mean masses were 8% off for the electrons of 12 semiconductors and 13% off for the holes of nine, which were mostly too light."}, "notes": ["A carrier's mass is the harmonic mean over directions.", "The distance to the next band is the least at one k-point, among the states within 0.1 eV of the edge.", "Real 4f levels, which are left out, can lie within the gap, and then take the place of a band edge.", "Values are capped at 50 mₑ. A heavier mass is only rough, and the interpolation's noise can make it far too light.", "Coordinates of k are in the reciprocal axes of the conventional cell.", "The remaining notes are on the crystal's structure and ground state.", "Nd is calculated as trivalent, with its 4f electrons held in the core, so their moment and levels are left out. Its PAW file is pslibrary's, regenerated with an added f projector that was set by agreement with VASP.", "The gap in r²SCAN+rVV10 is typically 20 to 30% too narrow, by our tests."], "structure": {"origin_choice": 2, "cell": {"a": 6.076, "c": 8.649}, "sites": [["Cs", "2a", 0.25, 0.25, 0], ["Nd", "2b", 0.25, 0.25, 0.5], ["S", "8m", 0.1276, 0.8724, 0.3059]], "relaxed_in": "r²SCAN+rVV10", "starting_structure": "a calculated one from the Alexandria database"}, "values": {"electron_mass_mₑ": 0.59, "electron_masses_by_direction_mₑ": {"in the ab plane": 0.43, "along c": 2.5}, "electron_density_of_states_mass_mₑ": 2.0, "effective_density_of_conduction_states_at_300_K_per_cm3": 7.1e+19, "conduction_bottom_at": "near k = (0.28, 0.28, 0)", "distance_to_the_next_conduction_band_eV": 0.44, "hole_mass_mₑ": 0.51, "hole_masses_by_direction_mₑ": {"in the ab plane": 0.34, "along c": "over 50"}, "hole_density_of_states_mass_mₑ": 1.2, "effective_density_of_valence_states_at_300_K_per_cm3": 3.4e+19, "valence_top_at": "Γ", "distance_to_the_next_valence_band_eV": 0.7}, "ground_state": {"method": "r²SCAN+rVV10", "program": "our DFT code", "energy_above_hull_meV_per_atom": 10, "magnetic_order_without_4f_moments": "none"}, "notes_on_the_results": {"notes": ["Holes, whose edge lies at Γ: 0.34 mₑ in the ab plane and 180 along c, with a harmonic mean of 0.51. Their density-of-states mass, with all bands and valleys, is 1.23 mₑ. At the edge's own wavevector, the next band lies 0.83 eV lower. Among the states within 0.1 eV of the edge, that vertical distance falls to about 0.70 eV."]}, "run_times": {"this_property": ["Our DFT code, r²SCAN+rVV10 single point with band energies, 2 runs (12 atoms, 36 k-points): 12 s (bands at 1 k-point) and 17 s (bands at 30 k-points) on 4 vCPUs (Intel Xeon).", "Our DFT code, r²SCAN+rVV10 single point with band energies, 5 runs (12 atoms, 36 k-points): from 5 s (bands at 261 k-points) to 29 s (bands at 248 k-points) on 16 vCPUs, summing to 88 s.", "BoltzTraP2, band interpolation and Boltzmann transport (12 atoms, 3 bands, 715 irreducible k-points): 20 s on 4 vCPUs (Intel Xeon).", "Together these used 27 vCPU-minutes."]}}